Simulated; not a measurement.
{"formula": "Na2MgSiO4", "space_group": "Pna2_1", "property": "phonon spectrum", "method": {"name": "harmonic phonons by finite displacements in r²SCAN", "program": "The DFT code for the forces and phonopy 4.13 for the interpolation, with our own scripts for the force constants and sums", "known_error": "In our tests of r²SCAN on insulators without moments, the highest optical frequency at Γ, without any longitudinal shift, was typically 1.3% from the measured one (91 crystals) and the entropy at 298 K 1.2% (62), with nine in ten within about 6 and 4%, but one soft polar mode was 30% too low."}, "notes": ["The force constants are from frozen waves at 8 distinct wavevectors, on a superlattice that is at least 10 Å across.", "The LO–TO splitting is from Born charges and ε∞ found by perturbation theory with r²SCAN.", "The optical frequencies at Γ are without the shift of the longitudinal modes.", "The sums over the modes are given whether or not the crystal survives to each temperature, and leave out anharmonicity and thermal expansion.", "An instability between the calculated wavevectors could be missed, as could a weak one to a uniform strain.", "The Debye temperature is that of a Debye spectrum with the same mean frequency, and can lie far from the usual one, which rests on the sound waves.", "The dispersion's lines are in the reciprocal axes of the conventional cell, and run from Γ up to the wave that doubles the primitive cell. A point with * is interpolated, which is least sure for the lowest branches, and can make a real mode imaginary. At ζ = 0 the longitudinal modes have their shift for that direction. Only the lowest and the highest modes are listed, and … stands for the rest.", "Wavevectors q are in the reciprocal axes of the conventional cell.", "The remaining notes are on the crystal's structure and ground state.", "The gap in r²SCAN is typically 20 to 30% too narrow, by our tests."], "structure": {"cell": {"a": 10.91, "b": 5.267, "c": 7.038}, "sites": [["Na", "4a", 0.0892, 0.237, 0], ["Na", "4a", 0.1572, 0.7088, 0.2461], ["Mg", "4a", 0.1577, 0.6979, 0.75], ["Si", "4a", 0.0939, 0.194, 0.498], ["O", "4a", 0.0526, 0.7473, 0.9696], ["O", "4a", 0.111, 0.8875, 0.5273], ["O", "4a", 0.1444, 0.338, 0.6884], ["O", "4a", 0.1707, 0.2778, 0.3074]], "relaxed_in": "r²SCAN", "starting_structure": "a measured one from the Crystallography Open Database"}, "values": {"has_imaginary_modes": false, "highest_frequency_cm-1": 1006, "optical_frequencies_at_gamma_cm-1": [59, 65, 81, 83, 90, 100, 100, 104, 113, 125, 139, 140, 140, 147, 162, 174, 176, 190, 190, 192, 199, 200, 201, 201, 207, 222, 222, 232, 236, 241, 241, 252, 255, 256, 259, 261, 264, 280, 280, 284, 297, 299, 314, 326, 337, 349, 353, 353, 368, 381, 382, 384, 384, 396, 399, 399, 413, 433, 435, 441, 444, 466, 470, 481, 485, 534, 544, 551, 559, 562, 567, 573, 585, 593, 599, 601, 605, 858, 861, 867, 871, 890, 897, 900, 907, 907, 907, 909, 913, 914, 941, 958, 1000], "highest_longitudinal_frequency_at_gamma_cm-1": 1006, "frequencies_at_zone_boundary_cm-1": {"q = (1/2, 0, 0)": [43, 43, 65, 65, 79, 79, 88, 88, 100, 100, 115, 115, 118, 118, 137, 137, 167, 167, 173, 173, 177, 177, 180, 180, 198, 198, 203, 203, 228, 228, 231, 231, 247, 247, 252, 252, 253, 253, 278, 278, 285, 285, 296, 296, 303, 303, 338, 338, 349, 349, 359, 359, 379, 379, 386, 386, 398, 398, 422, 422, 431, 431, 446, 446, 468, 468, 492, 492, 541, 541, 556, 556, 568, 568, 584, 584, 591, 591, 606, 606, 860, 860, 869, 869, 893, 893, 904, 904, 908, 908, 913, 913, 945, 945, 1003, 1003], "q = (0, 1/2, 0)": [65, 65, 79, 79, 86, 86, 101, 101, 114, 114, 128, 128, 137, 137, 145, 145, 159, 159, 172, 172, 176, 176, 185, 185, 192, 192, 201, 201, 227, 227, 233, 233, 242, 242, 251, 251, 258, 258, 265, 265, 273, 273, 283, 283, 289, 289, 324, 324, 336, 336, 362, 362, 380, 380, 390, 390, 397, 397, 419, 419, 437, 437, 444, 444, 470, 470, 502, 502, 547, 547, 564, 564, 569, 569, 589, 589, 596, 596, 599, 599, 865, 865, 871, 871, 899, 899, 911, 911, 914, 914, 915, 915, 963, 963, 975, 975], "q = (1/2, 1/2, 1/2)": [69, 69, 80, 80, 92, 92, 109, 109, 122, 122, 132, 132, 149, 149, 151, 151, 164, 164, 169, 169, 175, 175, 190, 190, 201, 201, 211, 211, 224, 224, 229, 229, 240, 240, 245, 245, 251, 251, 262, 262, 275, 275, 290, 290, 300, 300, 303, 303, 341, 341, 354, 354, 379, 379, 387, 387, 411, 411, 419, 419, 432, 432, 438, 438, 478, 478, 481, 481, 538, 538, 548, 548, 577, 577, 588, 588, 608, 608, 610, 610, 864, 864, 870, 870, 903, 903, 905, 905, 918, 918, 922, 922, 960, 960, 971, 971], "q = (0, 1/2, 1/2)": [74, 74, 88, 88, 96, 96, 105, 105, 111, 111, 129, 129, 141, 141, 156, 156, 165, 165, 176, 176, 180, 180, 188, 188, 199, 199, 213, 213, 219, 219, 230, 230, 239, 239, 247, 247, 249, 249, 261, 261, 274, 274, 288, 288, 301, 301, 315, 315, 338, 338, 354, 354, 381, 381, 388, 388, 400, 400, 420, 420, 430, 430, 438, 438, 475, 475, 486, 486, 532, 532, 558, 558, 574, 574, 593, 593, 604, 604, 611, 611, 864, 864, 870, 870, 898, 898, 906, 906, 918, 918, 924, 924, 958, 958, 973, 973], "q = (1/2, 0, 1/2)": [74, 74, 74, 74, 88, 88, 88, 88, 110, 110, 110, 110, 142, 142, 142, 142, 184, 184, 184, 184, 201, 201, 201, 201, 211, 211, 211, 211, 220, 220, 220, 220, 232, 232, 232, 232, 259, 259, 259, 259, 268, 268, 268, 268, 326, 326, 326, 326, 352, 352, 352, 352, 379, 379, 379, 379, 406, 406, 406, 406, 441, 441, 441, 441, 475, 475, 475, 475, 553, 553, 553, 553, 566, 566, 566, 566, 612, 612, 612, 612, 865, 865, 865, 865, 897, 897, 897, 897, 909, 909, 909, 909, 977, 977, 977, 977], "q = (0, 0, 1/2)": [79, 79, 83, 83, 90, 90, 102, 102, 108, 108, 112, 112, 121, 121, 149, 149, 157, 157, 181, 181, 203, 203, 204, 204, 212, 212, 212, 212, 220, 220, 221, 221, 234, 234, 249, 249, 253, 253, 260, 260, 265, 265, 289, 289, 300, 300, 329, 329, 354, 354, 364, 364, 371, 371, 377, 377, 403, 403, 415, 415, 428, 428, 447, 447, 475, 475, 480, 480, 548, 548, 560, 560, 561, 561, 570, 570, 608, 608, 615, 615, 863, 863, 866, 866, 898, 898, 898, 898, 908, 908, 908, 908, 976, 976, 977, 977], "q = (1/2, 1/2, 0)": [82, 82, 83, 83, 90, 90, 104, 104, 120, 120, 123, 123, 140, 140, 148, 148, 157, 157, 159, 159, 168, 168, 184, 184, 197, 197, 199, 199, 223, 223, 224, 224, 241, 241, 246, 246, 262, 262, 263, 263, 277, 277, 283, 283, 301, 301, 325, 325, 334, 334, 364, 364, 373, 373, 389, 389, 406, 406, 419, 419, 433, 433, 444, 444, 482, 482, 494, 494, 544, 544, 558, 558, 580, 580, 584, 584, 596, 596, 600, 600, 866, 866, 869, 869, 904, 904, 908, 908, 914, 914, 915, 915, 962, 962, 976, 976]}, "dispersion_cm-1": {"(ζ, 0, 0)": {"ζ = 0": [0, 0, 0, 59, 65, 83, 85, 90, 100, 100, 104, 113, 125, 139, 140, 140, 147, "…", 913, 913, 941, 948, 1000, 1006], "ζ = 1/4*": [23, 34, 46, 59, 75, 83, 84, 87, 99, 101, 107, 113, 124, 130, 132, "…", 913, 942, 947, 1001, 1005], "ζ = 1/2": [43, 43, 65, 65, 79, 79, 88, 88, 100, 100, 115, 115, 118, 118, 137, 137, 167, 167, 173, 173, 177, 177, 180, 180, 198, 198, 203, 203, 228, 228, "…", 904, 904, 908, 908, 913, 913, 945, 945, 1003, 1003]}, "(0, ζ, 0)": {"ζ = 0": [0, 0, 0, 59, 66, 81, 83, 90, 100, 104, 113, 125, 135, 140, 140, 145, 147, "…", 914, 941, 958, 988, 1002], "ζ = 1/4*": [38, 67, 72, 75, 84, 84, 93, 101, 103, 106, 112, 125, 132, 132, 145, "…", 920, 952, 955, 981, 991], "ζ = 1/2": [65, 65, 79, 79, 86, 86, 101, 101, 114, 114, 128, 128, 137, 137, 145, 145, 159, 159, 172, 172, 176, 176, 185, 185, 192, 192, 201, 201, 227, 227, "…", 911, 911, 914, 914, 915, 915, 963, 963, 975, 975]}, "(0, 0, ζ)": {"ζ = 0": [0, 0, 0, 59, 65, 81, 83, 90, 100, 100, 104, 113, 125, 139, 140, 140, 147, "…", 914, 941, 958, 991, 1000], "ζ = 1/4*": [53, 54, 67, 76, 80, 84, 87, 88, 96, 101, 107, 118, 127, 144, 150, "…", 913, 956, 964, 987, 993], "ζ = 1/2": [79, 79, 83, 83, 90, 90, 102, 102, 108, 108, 112, 112, 121, 121, 149, 149, 157, 157, 181, 181, 203, 203, 204, 204, 212, 212, 212, 212, 220, 220, "…", 898, 898, 898, 898, 908, 908, 908, 908, 976, 976, 977, 977]}}, "density_of_states": {"bin_width_cm-1": 100, "percent_of_modes": [7, 19, 20, 13, 12, 9, 3, 0, 6, 11, 0]}, "mean_frequency_cm-1": 406, "mean_frequency_by_element_cm-1": {"Na": 200, "Mg": 374, "Si": 584, "O": 473}, "debye_temperature_of_the_mean_frequency_K": 779, "widest_gap_cm-1": 236, "branch_groups": [{"branches": 68, "range_cm-1": [0, 504], "kinetic_energy_percent": {"O": 43, "Na": 35, "Mg": 14}}, {"branches": 12, "range_cm-1": [532, 622], "kinetic_energy_percent": {"O": 63, "Mg": 18, "Si": 18}}, {"branches": 4, "range_cm-1": [858, 872], "kinetic_energy_percent": {"O": 94}}, {"branches": 8, "range_cm-1": [890, 925], "kinetic_energy_percent": {"O": 60, "Si": 40}}, {"branches": 4, "range_cm-1": [941, 1006], "kinetic_energy_percent": {"O": 59, "Si": 40}}], "zero_point_energy_meV_per_atom": 75.5, "vibrational_free_energy_meV_per_atom": {"50 K": 75, "100 K": 74, "200 K": 65, "298 K": 50, "600 K": -33, "1000 K": -196}, "vibrational_entropy_J_per_K_mol_atoms": {"50 K": 1.2, "100 K": 4.6, "200 K": 12.1, "298 K": 18.6, "600 K": 32.9, "1000 K": 44.8}, "isochoric_heat_capacity_J_per_K_mol_atoms": {"50 K": 2.7, "100 K": 7.6, "200 K": 14.3, "298 K": 18.0, "600 K": 22.5, "1000 K": 24.0}, "isochoric_specific_heat_at_298_K_J_per_g_K": 0.887, "mean_on_site_force_constant_N_per_m": {"Na": 64, "Mg": 236, "Si": 733, "O": 283}, "rms_displacement_along_one_axis_at_298_K_Å": {"Na": 0.127, "Mg": 0.086, "Si": 0.077, "O": 0.104}, "rms_displacement_along_one_axis_at_0_K_Å": {"Na": 0.067, "Mg": 0.05, "Si": 0.043, "O": 0.06}, "rms_displacement_by_axis_at_298_K_Å": {"Na": {"a": 0.125, "b": 0.148, "c": 0.103}, "Mg": {"a": 0.087, "b": 0.088, "c": 0.082}, "Si": {"a": 0.078, "b": 0.079, "c": 0.073}, "O": {"a": 0.106, "b": 0.112, "c": 0.093}}}, "ground_state": {"method": "r²SCAN", "program": "dft", "energy_above_hull_meV_per_atom": 0, "magnetic_order": "none"}, "notes_on_the_results": {"notes": ["The zone's boundary is listed only where a wave doubles the cell. The softest mode there has 40% of its kinetic energy on Na, 33% on O, 14% on Si and 13% on Mg, and moves the atoms mostly along b. Na moves furthest."]}, "run_times": {"this_property": ["r²SCAN single point (32 atoms, 32 k-points): 42 s on 4 vCPUs (Intel Xeon).", "r²SCAN single point, 216 runs: from 8 s (32 atoms, 32 k-points) to 32 s (64 atoms, 16 k-points) on 16 vCPUs, summing to 58 min.", "r²SCAN DFPT permittivity and Born charges with their ground state (32 atoms, 36 k-points, further k-points of its own for the field's response): 26 s on 16 vCPUs (AMD EPYC).", "phonopy, phonon spectrum and thermal properties from given force constants (32 atoms): 9 s on 4 vCPUs (AMD EPYC).", "phonopy, phonon density of states from given force constants (32 atoms): 2 s on 4 vCPUs (AMD EPYC).", "phonopy, phonon dispersion from given force constants (32 atoms): 2 s on 4 vCPUs (AMD EPYC).", "Together these used 16 vCPU-hours."]}}